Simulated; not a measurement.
{"formula": "AgSiBO4", "space_group": "I-4", "property": "lattice thermal conductivity", "of": {"temperature_K": 300}, "method": {"name": "the phonons' Boltzmann equation with three-phonon, four-phonon and isotope scattering, and wave-like tunnelling between branches, on forces from r²SCAN", "program": "The DFT code, phono3py 4.13 and FourPhonon 1.3, with our own scripts for the force constants", "known_error": "In our test of r²SCAN near 300 K on 44 crystals that are bonded in three dimensions, it lay typically 13% above single crystals' measured values and 50% above polycrystals', and one in ten was off by a factor of 2."}, "notes": ["The crystal is taken as perfectly ordered, and any mixing of its elements on one kind of site, as in a solid solution, would usually lower the conductivity, and greatly if their masses differ widely.", "The conductivity is a mean over directions, for the perfect lattice as it is at 0 K, whether or not that survives to this temperature.", "The force constants were fitted to the forces in 206 randomly displaced supercells, with Born charges found by perturbation theory with r²SCAN.", "The strongest bonds set the cubic forces' share, which says little of a loosely held atom.", "The carriers' medians are weighted by the heat that each mode carries, and that of the free path needn't be the product of the other two. These medians follow whichever modes still carry the heat, so more scattering can raise them.", "Branches are counted from the lowest at each wavevector.", "The phonons' mesh has 1,694 wavevectors, and a listed mode's share of the heat is that of all its equivalent wavevectors together. The modes nearest Γ also stand for the longer waves that the mesh misses, so their shares, and those of the lowest frequencies, depend on the mesh.", "Tunnelling between branches is in the conductivity, and is left out of the shares of the heat and of the medians.", "Wavevectors q are in the reciprocal axes of the conventional cell.", "The remaining notes are on the crystal's structure and ground state.", "r²SCAN puts Cu's and Ag's filled d levels too high, so such a compound's gap is typically 0.8 to 1.5 eV too narrow, and can close."], "structure": {"cell": {"a": 4.757, "c": 6.935}, "sites": [["Ag", "2a", 0, 0, 0], ["Si", "2b", 0, 0, 0.5], ["B", "2c", 0, 0.5, 0.25], ["O", "8g", 0.1022, 0.2649, 0.3692]], "relaxed_in": "r²SCAN", "starting_structure": "a calculated one from the Alexandria database"}, "values": {"conductivity_W_per_m_K": 7.7, "conductivity_by_axis_W_per_m_K": {"a": 8.5, "b": 8.5, "c": 6.2}, "isotopically_pure_conductivity_W_per_m_K": 7.8, "conductivity_in_100_nm_grains_W_per_m_K": 5.6, "conductivity_by_axis_within_one_100_nm_grain_W_per_m_K": {"a": 6.1, "b": 6.1, "c": 4.7}, "frequency_below_which_heat_is_carried_in_100_nm_grains_cm-1": {"50%": 164, "90%": 392}, "percent_of_heat_by_the_lowest_three_branches_in_100_nm_grains": 39, "lattice_thermal_diffusivity_mm2_per_s": 3.4, "isochoric_heat_capacity_MJ_per_m3_K": 2.28, "heat_carriers": {"median_free_path_nm": 8.0, "median_speed_km_per_s": 3.2, "median_lifetime_ps": 4.7, "percent_of_heat_capacity_that_carries_half_the_heat": 4.8}, "frequency_below_which_heat_is_carried_cm-1": {"50%": 84, "90%": 349}, "percent_of_heat_by_frequency_cm-1": {"0 to 50": 31, "50 to 100": 22, "100 to 150": 6, "150 to 200": 9, "200 to 250": 7, "250 to 300": 9, "300 to 350": 6, "350 to 400": 3, "400 to 450": 2, "450 to 500": 2, "over 500": 4}, "percent_of_heat_by_branch": {"1": 16, "2": 24, "3": 14, "4": 8, "5": 7, "6": 9, "7 to 21": 22}, "modes_that_carry_the_most_heat": [{"branch": 2, "at": "q = (1/11, 0, 0)", "equivalent_wavevectors": 4, "frequency_cm-1": 22, "speed_km_per_s": 3.4, "lifetime_ps": 150, "percent_of_heat": 5.3}, {"branch": 3, "at": "q = (1/11, 0, 0)", "equivalent_wavevectors": 4, "frequency_cm-1": 45, "speed_km_per_s": 6.6, "lifetime_ps": 37, "percent_of_heat": 4.8}, {"branch": 2, "at": "q = (1/11, 0, 1/7)", "equivalent_wavevectors": 8, "frequency_cm-1": 34, "speed_km_per_s": 3.4, "lifetime_ps": 43, "percent_of_heat": 2.8}, {"branch": 3, "at": "q = (0, 0, 1/7)", "equivalent_wavevectors": 2, "frequency_cm-1": 44, "speed_km_per_s": 5.8, "lifetime_ps": 37, "percent_of_heat": 2.1}, {"branch": 1, "at": "q = (1/11, 1/11, 1/7)", "equivalent_wavevectors": 8, "frequency_cm-1": 35, "speed_km_per_s": 2.9, "lifetime_ps": 52, "percent_of_heat": 2.0}, {"branch": 1, "at": "q = (1/11, 0, 1/7)", "equivalent_wavevectors": 8, "frequency_cm-1": 29, "speed_km_per_s": 2.5, "lifetime_ps": 54, "percent_of_heat": 1.9}, {"branch": 2, "at": "q = (1/11, 1/11, 1/7)", "equivalent_wavevectors": 8, "frequency_cm-1": 42, "speed_km_per_s": 3.4, "lifetime_ps": 34, "percent_of_heat": 1.8}, {"branch": 2, "at": "q = (1/11, 1/11, 0)", "equivalent_wavevectors": 4, "frequency_cm-1": 36, "speed_km_per_s": 3.5, "lifetime_ps": 55, "percent_of_heat": 1.8}], "heat_capacity_weighted_anharmonic_linewidth_percent_of_frequency": 1.8, "cubic_forces_at_classical_thermal_displacements_percent_of_harmonic": 13, "four_phonon_percent_of_heat_carrying_phonons_scattering": 9, "tunnelling_percent_of_conductivity": 3}, "ground_state": {"method": "r²SCAN", "program": "dft", "energy_above_hull_meV_per_atom": 40, "magnetic_order": "none"}, "notes_on_the_results": {"notes": ["The conductivity would be 11% higher without four-phonon scattering, and 1% lower in the relaxation-time approximation.", "Our own correction for the longest sound waves, which phono3py's mesh samples poorly, gives 11% of the conductivity.", "The grains' walls are taken to scatter every phonon. The conductivity in grains includes 0.27 W/(m K) of tunnelling, which was calculated again with the walls' scattering added to the modes' widths. The values by axis within one grain include tunnelling.", "Tunnelling isn't calculated again for the mean values without four-phonon scattering and with one isotope of each element, but is held at 0.27 W/(m K).", "By the fitted force constants, the lowest optical mode at Γ is 115 cm⁻¹, moving the atoms mostly along c, with 49% of its kinetic energy on Ag, 32% on O and 15% on Si; and the lowest mode of the waves that double the cell, at q = (1/2, 0, 1/2), is 61 cm⁻¹, moving the atoms mostly along c, with 75% of its kinetic energy on Ag and 18% on O. A mode can be low because its atoms are heavy, so these shares needn't show which atom is held most loosely.", "A separate calculation of its harmonic spectrum, by frozen waves, found no imaginary mode at its own wavevectors."]}, "run_times": {"this_property": ["Drawing of randomly displaced supercells: 1 s on 4 vCPUs (Intel Xeon).", "r²SCAN single point, 210 runs: from 4 s (21 atoms, 12 k-points) to 23 s (35 atoms, 16 k-points) on 4 vCPUs (Intel Xeon), summing to 29 min.", "r²SCAN DFPT permittivity and Born charges with their ground state (7 atoms, 5×5×5 k-mesh, further k-points of its own for the field's response): 17 s on 4 vCPUs (Intel Xeon).", "phono3py and FourPhonon, phonon Boltzmann transport with three-phonon scattering and randomly sampled four-phonon processes, after a fit of force constants to given forces (7 atoms, 1,694 three-phonon q-points): 6.8 min on 16 vCPUs (AMD EPYC).", "Together these used 3.8 vCPU-hours."]}}